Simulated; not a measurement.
{"material": "amorphous C₅₃Si₄₇ at 2.746 g/cm³", "nominal_atomic_percent": {"C": 53.0, "Si": 47.0}, "how_its_cells_were_made": "Learned potentials (NEPs) cooled 6 melts of about 100 atoms (starting temperature 3700 to 4000 K) at 8.5 to 32 K/ps, at the stated density. Of several coolings of each, the amorphous one of lowest energy was annealed by the learned potential PET-MAD. The amorphous ones were 1 from NEP89 and 4 from the NEP fitted to PBEsol. VASP, in r²SCAN+rVV10 without spin, then relaxed each glass's atoms at 0 K. Springs hindered gas molecules from forming while it was hot. The density is an input. So fast a quench leaves far more dangling bonds than a real film has, and the composition may really crystallise or unmix.", "remarks": ["Some of these results are doubtful; see the notes after them."], "cell": "Number 4 of 5. One cell's values scatter about the glass's.", "atoms_in_the_cell": {"C": 53, "Si": 47}, "structure": {"method": "A learned potential's quench, last relaxed in r²SCAN+rVV10 by our DFT code.", "cubic_cell_side_angstrom": 10.577, "positions_angstrom": {"C": [[8.74, 2.17, 5.68], [4.49, 9.31, 2.58], [5.36, 0.73, 9.86], [9.48, 5.24, 8.9], [7.99, 0.31, 8.59], [4.02, 6.57, 2.15], [0.77, 7.26, 8.96], [9.74, 8.76, 3.45], [6.24, 1.74, 6.82], [3.7, 1.86, 3.23], [6.63, 4.78, 6.95], [3.63, 4.66, 4.74], [9.37, 7.12, 6.11], [1.57, 4.45, 9.53], [3.15, 2.97, 7.25], [9.66, 0.54, 0.51], [10.4, 10.31, 6.32], [7.31, 9.1, 1.05], [10.44, 0.77, 1.99], [4.15, 7.65, 5.03], [1.24, 10.15, 9.21], [6.67, 4.2, 3.04], [10.09, 6.23, 1.19], [4.11, 3.97, 10.47], [8.31, 8.18, 9.15], [8.47, 6.05, 1.05], [5.64, 1.05, 0.6], [1.91, 10.03, 4.12], [9.44, 1.67, 2.98], [1.09, 1.58, 1.75], [9.61, 4.8, 3.81], [0.17, 2.1, 8.16], [3.49, 8.42, 10.15], [2.23, 8.35, 6.68], [7.48, 9.08, 6.06], [5.97, 4.16, 1.85], [6.62, 3.12, 4.09], [5.23, 8.86, 7.99], [5.89, 6.33, 9.96], [1.54, 1.9, 0.51], [6.95, 3.35, 9.69], [1.15, 2.58, 4.74], [1.82, 4.24, 2.2], [6.29, 5.92, 6.23], [1.01, 5.09, 6.61], [4.42, 10.57, 5.55], [7.09, 7.32, 3.6], [3.68, 6.04, 7.83], [6.95, 10.5, 3.57], [2.56, 0.15, 8.54], [9.64, 3.58, 0.8], [1.33, 6.74, 3.95], [1.43, 8.58, 1.49]], "Si": [[2.75, 5.55, 3.24], [7.95, 8.91, 2.89], [5.94, 10.25, 1.88], [6.17, 4.75, 8.77], [6.31, 10.47, 5.42], [7.88, 1.48, 3.96], [3.67, 0.07, 3.76], [7.19, 9.22, 7.93], [4.59, 7.34, 8.99], [3.3, 4.35, 8.7], [2.02, 2.54, 3.05], [4.65, 3.0, 4.29], [9.4, 1.1, 7.19], [3.35, 8.27, 1.45], [8.96, 2.09, 1.26], [1.22, 9.66, 7.45], [0.28, 7.41, 2.48], [9.41, 8.93, 5.46], [4.96, 5.45, 0.87], [2.23, 3.86, 5.81], [5.1, 7.65, 3.4], [1.99, 1.59, 7.55], [4.12, 8.94, 6.44], [0.41, 1.13, 9.83], [8.5, 4.48, 10.32], [10.57, 5.91, 5.16], [2.32, 3.6, 0.45], [4.49, 1.86, 6.28], [10.51, 4.61, 2.08], [6.65, 1.62, 8.67], [1.57, 8.57, 10.11], [5.63, 2.94, 0.51], [1.24, 0.75, 5.41], [0.34, 5.82, 10.02], [7.47, 7.23, 5.49], [7.9, 5.65, 2.92], [4.18, 9.96, 9.19], [7.17, 3.12, 5.96], [9.51, 7.02, 8.18], [1.91, 6.67, 7.54], [9.93, 2.96, 4.39], [0.62, 9.8, 2.75], [8.46, 9.89, 10.24], [4.38, 6.03, 5.96], [2.26, 8.17, 4.82], [7.43, 7.37, 0.06], [0.25, 4.06, 8.2]]}}, "density": {"method": "It's an input.", "g_per_cm3": 2.75}, "pressure": {"method": "The static pressure at that density, in r²SCAN+rVV10 by our DFT code.", "known_error": "It was within 1.5 GPa of VASP's in 19 films. It depends on the quench, and isn't a prediction of a deposited film's stress.", "caution": "Some of these results are doubtful; see the notes after them.", "gpa": -11.3, "notes_on_the_results": {"caution": ["At this density the quenched network is strongly stretched, so the values below aren't those of a film that is free of stress."]}}, "thermal_conductivity": {"method": "Calculated by the harmonic theory of Allen and Feldman, in r²SCAN+rVV10 without spin, by our plane-wave PAW DFT code. That relaxed the cell's atoms again at its volume, to 0.003 eV/Å, and found its force constants by perturbation theory, at 500 eV and the k-point (¼, ¼, ¼). They were interpolated to 4×4×4 wavevectors. The long-ranged forces of the Born charges are left out in this cell, where the filled and empty levels at that k-point, which may be a defect's, lie within 0.5 eV, and the levels there are smeared by 0.05 eV. A mode's diffusivity sums its couplings to the others by the heat flux, and we gave that sum's delta function a Gaussian's standard deviation of 1.7 meV, which is four spacings of the lower half of the modes. The modes have Bose–Einstein statistics, and the structure is frozen at every temperature. Anharmonicity, the long free paths of sound waves, any electrons' heat and a film's interfaces are left out.", "known_error": "It failed its check, and can read far too low. For 17 films of silicon nitride, silicon and carbon at room temperature, it gave a median 0.7 of the measured value, and 0.4 to 1.0 for eight in ten. It told them apart no better than one constant does. Hydrogenated silicon came out at a third of the measured value, and a bulk diamond-like carbon at under a tenth. Three carbon films read 0.8 to 1.5 at room temperature, and 0.4 to 0.9 at 100 K.", "cautions": ["Some of these results are doubtful; see the notes after them."], "at_300_k_w_per_m_k": 1.4, "along_x_y_and_z_at_300_k_w_per_m_k": [1.26, 1.44, 1.5], "by_temperature_w_per_m_k": {"100 K": 0.56, "150 K": 0.897, "200 K": 1.13, "250 K": 1.29, "300 K": 1.4, "400 K": 1.53, "500 K": 1.61, "600 K": 1.65}, "notes_on_the_results": {"cautions": ["In this cell, halving or doubling the Gaussian changes the value at 300 K by 14%.", "In this cell, halving or doubling the Gaussian changes the value at 100 K by 28%."]}}, "notes_on_the_results": {"remarks": ["1 of the 6 melts ended with crystallites or stacked layers, and is left out."]}, "run_times": ["r²SCAN+rVV10 relaxation, perturbation theory and Allen–Feldman sums in our DFT code (100 atoms): 444 s on 16 vCPUs (AMD EPYC)."]}